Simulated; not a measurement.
{"formula": "Mg14VZn", "space_group": "Amm2", "property": "altermagnetism and spin splitting", "method": {"name": "r²SCAN", "program": "dft", "known_error": "Its classing of a given order agreed with a second analysis for all 137 antiferromagnets in our tests, so it is as sure as the calculated order and structure."}, "notes": ["These values belong to the calculated collinear order, which may well not be the real one, and another order would have others.", "In the calculated order, spins are opposed in half of the V–V pairs at 6.26 Å and in all at 6.28 Å. The real crystal's pattern can be another.", "The remaining notes are on the crystal's structure and ground state.", "r²SCAN can give a metal moments that are too large, or that the real one lacks, and can choose the wrong order."], "caution": "The crystal's structure or ground state is in some doubt; see the notes after the results.", "structure": {"cell": {"a": 10.03, "b": 6.282, "c": 10.824}, "sites": [["Mg", "2a", 0, 0, 0.0008], ["Mg", "2a", 0, 0, 0.5], ["Mg", "4c", 0.2547, 0, 0.1674], ["Mg", "4c", 0.2519, 0, 0.6662], ["Mg", "4d", 0, 0.2495, 0.2524], ["Mg", "4e", 0.5, 0.2469, 0.747], ["Mg", "8f", 0.263, 0.25, 0.4216], ["V", "2b", 0.5, 0, 0.5009], ["Zn", "2b", 0.5, 0, -0.0003]], "relaxed_in": "r²SCAN", "starting_structure": "a calculated one from the Alexandria database"}, "values": {"is_altermagnet": false, "largest_spin_moment_within_a_sphere_μB": 2.98}, "ground_state": {"method": "r²SCAN", "program": "dft", "energy_above_hull_meV_per_atom": 57, "magnetic_order": "antiferromagnetic"}, "notes_on_the_results": {"notes": ["It isn't an altermagnet, since a translation takes one spin's atoms to the other's, which makes the two spins' bands the same at every k-point. None of the orders that were searched is one.", "The remaining notes are on the crystal's structure and ground state.", "A non-collinear magnetic order, of which none was calculated, is likely to be lower.", "In its magnetic order, a distortion shifts atoms by up to 0.01 Å, which is averaged out in the structure that is given."]}}